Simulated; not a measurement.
{"formula": "Sr3Ir4Zn4", "space_group": "I-43m", "property": "electric field gradients and quadrupole couplings", "method": {"name": "r²SCAN", "program": "dft", "known_error": "These runs use's own PAW data, which differ from the ground state's."}, "notes": ["The gradients are for atoms at rest. Vzz is the tensor's principal value of largest size. A coupling is the size of eQVzz/h, for the isotope's tabulated quadrupole moment Q (Stone, IAEA, INDC(NDS)-0833, 2021).", "Spin–orbit coupling is left out, which can move the gradients at and beside Ir. In our tests it moved some heavy elements' by next to nothing, and Bi's in Bi₂Se₃ by over half."], "caution": "Some of these results are doubtful; see the notes after them.", "structure": {"cell": {"a": 7.763}, "sites": [["Sr", "6b", 0, 0.5, 0.5], ["Ir", "8c", 0.1212, 0.1212, 0.1212], ["Zn", "8c", 0.3034, 0.3034, 0.3034]], "relaxed_in": "r²SCAN", "starting_structure": "a calculated one from the Alexandria database"}, "values": {"sites": {"Sr": {"Vzz_1e21_V_per_m2": -9.95, "asymmetry": 0.0, "isotope": "87Sr", "quadrupole_coupling_size_MHz": 73.4, "highest_NQR_line_MHz": 12.2}, "Ir": {"Vzz_1e21_V_per_m2": -24.0, "asymmetry": 0.0, "Vzz_axis": "along ⟨111⟩ (towards a neighbouring Zn)", "isotope": "191Ir", "quadrupole_coupling_size_MHz": 474, "highest_NQR_line_MHz": 237}, "Zn": {"Vzz_1e21_V_per_m2": -9.35, "asymmetry": 0.0, "isotope": "67Zn", "quadrupole_coupling_size_MHz": 27.6, "highest_NQR_line_MHz": 8.28}}}, "ground_state": {"method": "r²SCAN", "program": "dft", "energy_above_hull_meV_per_atom": 3, "magnetic_order": "none"}, "notes_on_the_results": {"notes": ["Among the atoms of Ir, Vzz lies along 4 different directions.", "By Löwdin's projections in the DFT code, Ir's d orbitals hold 8.34 electrons, and dxy + dx²−y² − (dxz + dyz)/2 − dz² is +0.19, with z along the axis of Vzz. These counts move charge from anions to cations, so they compare only between sites with like neighbours, and to about 0.03 electron. A positive imbalance makes Vzz more positive, but uneven p orbitals, which aren't counted, often outweigh it.", "The gradient at Ir is less sure than the known error says.", "At Sr and Zn, a coarser mesh of k-points may change the gradient by up to a quarter, or by 0.04 × 10²¹ V/m² where it is small."]}, "run_times": {"this_property": ["r²SCAN single point with electric field gradients (11 atoms, 10×10×10 k-mesh): 49 s on 4 vCPUs (Intel Xeon).", "r²SCAN single point with electric field gradients on a coarser k-mesh as a check (11 atoms, 8×8×8 k-mesh): 28 s on 4 vCPUs (Intel Xeon).", "r²SCAN single point (11 atoms, 8×8×8 k-mesh): 21 s on 4 vCPUs (AMD EPYC).", "Together these used 6.5 vCPU-minutes."]}}